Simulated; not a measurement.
{"formula": "Pd3P2S8", "space_group": "P-3m1", "property": "Seebeck coefficient against doping and temperature", "of": {"carriers": "holes"}, "method": {"name": "Boltzmann equation at a constant relaxation time, on r²SCAN's bands with spin–orbit coupling and without rVV10", "program": "The DFT code and BoltzTraP2 26.3.1"}, "notes": ["BoltzTraP2 interpolated the bands from 97 k-points that symmetry leaves distinct, and misses further points near the edges by about 1 meV.", "Each mass is that of one parabolic band with as many holes and the same conductivity or Seebeck coefficient.", "The values without an axis are for grains of all orientations side by side.", "While one sign of carrier conducts, the coefficient depends on how the relaxation time changes with energy, and not on its length. The second set of values has scattering in proportion to the density of states, which in doped crystals missed measurements by more, nearly always falling short, and sometimes had the wrong sign.", "Doping only moves the Fermi level in the static crystal's bands, which is crude at 10²¹ per cm³. Phonon drag and polarons are left out, and whether the crystal can be so doped or so heated isn't calculated.", "The remaining notes are on the crystal's structure and ground state.", "The gap in r²SCAN+rVV10 is typically 20 to 30% too narrow, by our tests."], "caution": "Some of these results are doubtful; see the notes after them.", "structure": {"cell": {"a": 6.882, "c": 7.242}, "sites": [["Pd", "3e", 0.5, 0, 0], ["P", "2d", "1/3", "2/3", 0.3333], ["S", "2d", "1/3", "2/3", 0.5972], ["S", "6i", 0.1794, 0.8206, 0.1872]], "relaxed_in": "r²SCAN+rVV10", "starting_structure": "a measured one from the Crystallography Open Database"}, "values": {"net_doping_per_cm3": [1e+18, 1e+19, 1e+20, 1e+21], "seebeck_coefficient_microvolt_per_K": {"300 K": [561, 365, 188, 78], "600 K": [688, 491, 298, 135], "900 K": [753, 556, 360, 177]}, "seebeck_coefficient_with_scattering_by_density_of_states_microvolt_per_K": {"300 K": [479, 284, 107, 1], "600 K": [594, 396, 205, 57], "900 K": [670, 473, 279, 113]}, "seebeck_coefficient_by_axis_microvolt_per_K": {"a": {"300 K": [566, 370, 194, 82], "600 K": [695, 497, 305, 139], "900 K": [759, 561, 365, 182]}, "c": {"300 K": [548, 351, 170, 62], "600 K": [666, 468, 276, 119], "900 K": [730, 534, 338, 158]}}, "conductivity_over_relaxation_time_1e18_per_ohm_m_s": {"300 K": [0.015, 0.15, 1.3, 8.8], "600 K": [0.0097, 0.097, 0.93, 7.0], "900 K": [0.007, 0.07, 0.68, 5.7]}, "conductivity_over_relaxation_time_by_axis_1e18_per_ohm_m_s": {"a": {"300 K": [0.016, 0.16, 1.5, 11], "600 K": [0.011, 0.11, 1.1, 8.4], "900 K": [0.0083, 0.083, 0.81, 7.0]}, "c": {"300 K": [0.012, 0.12, 1.0, 5.0], "600 K": [0.0066, 0.066, 0.62, 4.1], "900 K": [0.0043, 0.043, 0.41, 3.2]}}, "undoped_seebeck_coefficient_microvolt_per_K": {"900 K": -360}, "undoped_seebeck_coefficient_with_scattering_by_density_of_states_microvolt_per_K": {"900 K": -271}, "undoped_seebeck_coefficient_by_axis_microvolt_per_K": {"a": {"900 K": -299}, "c": {"900 K": -520}}, "undoped_conductivity_over_relaxation_time_1e18_per_ohm_m_s": {"900 K": 0.00036}, "undoped_conductivity_over_relaxation_time_by_axis_1e18_per_ohm_m_s": {"a": {"900 K": 0.00039}, "c": {"900 K": 0.0003}}, "undoped_carriers_of_each_sign_per_cm3": {"900 K": 1.7e+16}, "fermi_level_below_the_valence_band_top_eV": {"300 K": [-0.1, -0.04, 0.03, 0.14], "600 K": [-0.28, -0.16, -0.04, 0.11], "900 K": [-0.5, -0.32, -0.14, 0.06]}, "conductivity_mass_in_electron_masses": {"300 K": [1.9, 1.9, 2.1, 3.2], "600 K": [2.9, 2.9, 3.0, 4.0], "900 K": [4.0, 4.1, 4.1, 4.9]}, "seebeck_mass_in_electron_masses": {"300 K": [1.7, 1.7, 1.9, 2.7], "600 K": [2.3, 2.3, 2.3, 2.6], "900 K": [2.5, 2.5, 2.5, 2.6]}, "highest_power_factor_over_relaxation_time_1e10_W_per_m_K2_s": {"300 K": 5.7, "600 K": 13, "900 K": 18}, "doping_at_that_power_factor_per_cm3": {"300 K": 5e+20, "600 K": 7e+20, "900 K": 1e+21}, "seebeck_coefficient_at_that_power_factor_microvolt_per_K": {"300 K": 100, "600 K": 157, "900 K": 177}, "gap_of_these_bands_eV": 1.62}, "ground_state": {"method": "r²SCAN+rVV10", "program": "dft", "energy_above_hull_meV_per_atom": 0, "magnetic_order": "none"}, "notes_on_the_results": {"notes": ["The bands have a gap of 1.62 eV, against a gap of 1.70 eV without spin–orbit coupling.", "Within 0.3 eV of their top, the valence bands have maxima at A (one valley), at A (one valley, 0.14 eV lower) and at K (2 valleys, 0.19 eV lower). Valleys with a barrier of under 15 meV between them count as one.", "The undoped values hang on the gap, and the coefficient above all on the assumption that electrons and holes have the same relaxation time. At 900 K they hold only for a perfect crystal, since a real one's defects can outnumber so few carriers. At 300 and 600 K the gap is too wide for the sums to give them.", "The highest power factor is sought among the dopings of 10¹⁷ to 10²¹ per cm³ that give the coefficient the carriers' own sign, and leave the Fermi level within 0.5 eV of the gap. At 900 K it is still rising at one of those limits."], "on_the_method": {"known_error": "In our only tests with gaps over 1 eV in r²SCAN, on three oxides and TiCoSb, whose gaps reach 2.2 eV, it fell short of all 14 measured coefficients, typically by a third."}}, "run_times": {"this_property": ["r²SCAN single point, 2 runs (13 atoms): 10 s (48 k-points) and 12 s (144 k-points) on 4 vCPUs (AMD EPYC).", "r²SCAN single point with band energies, 2 runs (13 atoms, 48 k-points): 9 s (bands at 19 k-points) and 13 s (bands at 40 k-points) on 4 vCPUs (AMD EPYC).", "r²SCAN+SOC single point with band energies, 3 runs (13 atoms, 48 k-points): from 9 s (bands at 5 k-points) to 35 s (bands at 108 k-points) on 16 vCPUs (AMD EPYC), summing to 57 s.", "BoltzTraP2, band interpolation and Boltzmann transport (13 atoms, 13 bands, 97 irreducible k-points): 4 s on 4 vCPUs (Intel Xeon).", "BoltzTraP2, band interpolation and search for valleys (13 atoms, 13 bands, 97 irreducible k-points): 2 s on 4 vCPUs (Intel Xeon).", "Together these used 19 vCPU-minutes."]}}